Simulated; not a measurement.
{"formula": "Ta2NiSe4S2", "space_group": "C2/m", "property": "plasma frequency and Fermi velocity", "method": {"name": "r²SCAN+rVV10", "program": "The DFT code and BoltzTraP2 26.3.1", "known_error": "In our tests on 28 metals, its plasma frequencies missed the measured ones by 13% in the median and were mostly too high, most of all in the magnets Fe and FeSn, at 1.7 and 2.6 times the measured."}, "notes": ["BoltzTraP2 interpolated the bands from 2360 irreducible k-points. The sums over the Fermi surface are at 300 K, without spin–orbit coupling. The plasma frequency is Drude's, unscreened. All electrons are taken to have one mean free path λ, which isn't calculated. Correlations that make electrons heavier are left out."], "caution": "Some of these results are doubtful; see the notes after them.", "structure": {"cell": {"a": 12.385, "b": 3.34, "c": 10.044, "beta": 116.36}, "sites": [["Ni", "2a", 0, 0, 0], ["Ta", "4i", 0.3265, 0, 0.7185], ["Se", "4i", 0.0022, 0, 0.7695], ["Se", "4i", 0.3406, 0, 0.4547], ["S", "4i", 0.1965, 0, 0.1153]], "relaxed_in": "r²SCAN+rVV10", "starting_structure": "a calculated one from the Open Quantum Materials Database"}, "values": {"plasma_frequency_eV": 2.18, "rms_fermi_velocity_1e5_m_per_s": 4.79, "resistivity_times_mean_free_path_1e-16_ohm_m2": 52.9, "lowest_plasma_frequency_eV": 0.31, "highest_plasma_frequency_eV": 3.63, "resistivity_times_mean_free_path_along_best_axis_1e-16_ohm_m2": 19.6, "resistivity_times_mean_free_path_along_worst_axis_1e-16_ohm_m2": null}, "ground_state": {"method": "r²SCAN+rVV10", "program": "dft", "energy_above_hull_meV_per_atom": 13, "magnetic_order": "none"}, "notes_on_the_results": {"notes": ["The plasma frequency is 3.63 eV along b, 1.00 at 8° from the normal to the ab plane and 0.31 at 8° from a, with a root mean square of 2.18. On their own k-mesh, these sums have 0.16 states per eV and atom at the Fermi level.", "The resistivity times λ is 19.6 × 10⁻¹⁶ Ω m² along b, 194 at 8° from the normal to the ab plane and 1800 at 8° from a, with a harmonic mean of 52.9. A product of over 999 isn't given as a value, since it is only rough, and the k-mesh's noise can make it far too low.", "Its free electrons move almost only along one direction. Such a metal often opens a gap by a Peierls distortion, which needs a larger cell or less symmetry than the relaxation allows."]}, "run_times": {"this_property": ["r²SCAN+rVV10 single point with band energies, 8 runs (9 atoms, 288 k-points): from 13 s (bands at 111 k-points) to 32 s (bands at 1,180 k-points) on 16 vCPUs (AMD EPYC), summing to 2.7 min.", "BoltzTraP2, band interpolation and Boltzmann transport, 4 runs (9 atoms, 3 bands): from 2 s (326 irreducible k-points) to 20 s (2,360 irreducible k-points) on 4 vCPUs (AMD EPYC), summing to 30 s.", "Together these used 46 vCPU-minutes."]}}